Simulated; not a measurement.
{"formula": "FeSnF4", "space_group": "C2/c", "property": "magnetic ground state among collinear orders", "method": {"name": "r²SCAN+U (U = 2.5 eV on Fe)", "program": "dft", "known_error": "On oxides and halides with a U in our tests, it told rightly whether a magnet has a net moment or is an antiferromagnet in 158 of 184, missed measured ordered moments by 0.3 μB on average, and gave an order to 10 of 11 that really have none. Its competing phases and elements may have used any of our builds. Put on one zero, their energies agreed within 0.13 meV per atom in nine of ten, but about one magnetic run in fifty ended in another state."}, "notes": ["The moments are spins alone, and a site's is that within a sphere whose radius is about 0.4 of its atom's shortest bond.", "The values with spin–orbit coupling rest on a further run, with no atom moved and the spins started along c. All the others leave it out.", "In our tests on five chlorides and bromides, the gap in r²SCAN with a U was up to 1.5 eV too narrow. We have tested no fluoride, whose gap may be several eV too narrow."], "caution": "Some of these results are doubtful; see the notes after them.", "structure": {"cell": {"a": 12.819, "b": 4.864, "c": 5.625, "beta": 102.21}, "sites": [["Fe", "4c", 0.25, 0.25, 0], ["Sn", "4e", 0, 0.2439, 0.25], ["F", "8f", 0.0895, 0.4271, 0.9516], ["F", "8f", 0.1924, 0.0549, 0.2774]], "relaxed_in": "r²SCAN+U (U = 2.5 eV on Fe)", "starting_structure": "a calculated one from the Alexandria database"}, "values": {"magnetic_order": "antiferromagnetic", "kind_of_order_is_decided_in_this_method": true, "net_moment_μB_per_formula_unit": 0.0, "site_moments_μB": {"Fe": [3.43, -3.43]}, "with_spin_orbit": {"sizes_of_spin_moments_μB": {"Fe": 3.43}}, "without_it_on_the_same_k_points": {"sizes_of_spin_moments_μB": {"Fe": 3.43}}, "list_of_orders": [{"order": "the ground state's order (spins opposed in all of the Fe–Fe pairs at 3.72 Å, none at 4.86 Å and none at 6.44 Å)", "energy_meV_per_magnetic_atom": -12.2}, {"order": "spins opposed in all of the Fe–Fe pairs at 3.72 Å, none at 4.86 Å and all at 6.44 Å", "energy_meV_per_magnetic_atom": -11.8}, {"order": "spins opposed in half of the Fe–Fe pairs at 3.72 Å, none at 4.86 Å and half at 6.44 Å", "energy_meV_per_magnetic_atom": -6.5}, {"order": "spins opposed in half of the Fe–Fe pairs at 3.72 Å, all at 4.86 Å and all at 6.44 Å", "energy_meV_per_magnetic_atom": -6.3}, {"order": "parallel spins", "energy_meV_per_magnetic_atom": 0}]}, "ground_state": {"method": "r²SCAN+U", "program": "dft", "energy_above_hull_meV_per_atom": 24}, "notes_on_the_results": {"notes": ["By their coarse meshes of k-points, the list's energies can be several meV off.", "The crystal's relaxation moved far from the starting structure.", "The crystal's relaxation began in space group Cc with 12 atoms in the primitive cell, and ended within 0.03 Å of the higher symmetry of space group C2/c.", "Another structure of this formula, one from Alexandria in space group P-1, lies 5 meV per atom below the crystal.", "Spins are opposed in all of the Fe–Fe pairs at 3.72 Å and in none at 4.86 Å. The spins form alternating (1 0 −1) layers, 2.7 Å apart.", "This is the lowest state found from 15 collinear starts. The list's distances and energies, per Fe, are from rougher runs with fewer k-points, on the structure relaxed from parallel spins. With the two compared states relaxed and with the full k-points, this state lies 12.4 meV per Fe below parallel spins. The list leaves out further states, from −6.2 up.", "The electrons with a U may settle in several states, and this is the lowest that a search found in this cell."]}}